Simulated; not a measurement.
{"formula": "KYCoBr6", "space_group": "C2", "property": "band gap", "method": {"name": "HSE06, without phonons or spin–orbit coupling", "program": "dft", "known_error": "In our tests on 44 magnetic insulators of 3d metals, HSE06 missed the measured gap, mostly an edge of absorption, by 0.7 eV on average, and was usually too wide."}, "notes": ["Whether the gap is direct is judged in the zone of the magnetic cell, which is twice as large as the crystal's primitive cell and folds its bands.", "Excitations within a partly filled d shell can absorb light far below this gap.", "The remaining notes are on the crystal's structure and ground state.", "The crystal's structure is within 0.1 Å of space group P312.", "r²SCAN+U+rVV10 can choose the wrong magnetic order, or give one to a crystal that really has none.", "With a U, an order of the d orbitals can distort a crystal far more than it really does."], "caution": "The crystal's structure or ground state is in some doubt; see the notes after the results.", "values": {"band_gap_eV": 4.01, "gap_type": "indirect", "least_direct_gap_eV": 4.05, "sizes_of_the_largest_moments_within_atomic_spheres_μB": {"Co": 2.7}}, "structure": {"cell": {"a": 6.964, "b": 12.114, "c": 6.955, "beta": 90.19}, "sites": [["K", "2a", 0, 0, 0], ["Y", "2b", 0, 0.6665, 0.5], ["Co", "2b", 0, 0.3337, 0.5], ["Br", "4c", 0.1275, 0.4908, 0.7256], ["Br", "4c", 0.1693, 0.1886, 0.7223], ["Br", "4c", 0.1984, 0.8206, 0.7234]], "relaxed_in": "r²SCAN+U+rVV10 (U = 2.3 eV on Co)", "starting_structure": "a calculated one from the Alexandria database"}, "ground_state": {"method": "r²SCAN+U+rVV10", "program": "dft", "energy_above_hull_meV_per_atom": 38, "band_gap_eV": 3.06, "magnetic_order": "antiferromagnetic", "kind_of_order_is_decided_in_this_method": false}, "notes_on_the_results": {"notes": ["The remaining notes are on the crystal's structure and ground state.", "The crystal's relaxation began in space group P312 with 9 atoms in the primitive cell, and didn't keep that symmetry.", "The magnetic order is undecided, since the lowest states are too close to rank with confidence.", "The gap depends on the order: in r²SCAN+U+rVV10 and on the same k-points, another state, with a net moment of 3.0 μB per formula unit, has a gap that is 0.06 eV narrower."]}, "run_times": {"this_property": ["HSE06 single point with band energies (18 atoms, 8 k-points, bands at 5 k-points, spin-polarised): 2.4 min on 16 vCPUs (Intel Xeon)."]}}